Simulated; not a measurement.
{"formula": "BaSnSe2F", "space_group": "P4/nmm", "property": "relaxed structure and formation energy", "method": {"name": "r²SCAN+rVV10", "program": "dft"}, "notes": ["A learned potential took the relaxation's first steps, and DFT finished it. No distortion of lower symmetry was looked for, except any that an order of spins or orbitals brings, so the crystal may be unstable against one.", "The values with spin–orbit coupling rest on a further run, with no atom moved. All the others leave it out.", "The hull is built from a list of measured and predicted phases of these elements, in the same method. Most of those were relaxed by a learned potential and then loosely by DFT, which in a few left the potential's cell as it was.", "The states at the Fermi level are averaged over about 0.1 eV.", "A label such as Se1 counts that element's sites, in the structure's order.", "The formation energy is relative to bcc Ba, grey Sn, trigonal Se and F₂ molecules.", "Our list of phases has no other structure of this formula, so none was compared."], "structure": {"origin_choice": 2, "cell": {"a": 4.201, "c": 14.251}, "sites": [["Ba", "2c", 0.25, 0.25, 0.1104], ["Sn", "2c", 0.25, 0.25, 0.6098], ["Se", "2c", 0.25, 0.25, 0.3985], ["Se", "2c", 0.25, 0.25, 0.7888], ["F", "2a", 0.75, 0.25, 0]], "relaxed_in": "r²SCAN+rVV10", "before_relaxation": {"source": "a calculated one from the Alexandria database", "space_group": "P4/nmm", "origin_choice": 2, "cell": {"a": 4.286, "c": 14.352}, "sites": [["Ba", "2c", 0.25, 0.25, 0.1117], ["Sn", "2c", 0.25, 0.25, 0.6059], ["Se", "2c", 0.25, 0.25, 0.3966], ["Se", "2c", 0.25, 0.25, 0.7868], ["F", "2a", 0.75, 0.25, 0]]}}, "values": {"formation_energy_eV_per_atom": -1.935, "energy_above_hull_meV_per_atom": 106, "cohesive_energy_eV_per_atom": 4.33, "band_gap_eV": 0.0, "states_at_fermi_level_per_eV_per_atom": 0.31, "unenhanced_sommerfeld_coefficient_mJ_per_K2_per_mol_of_atoms": 0.73, "density_g_per_cm3": 5.72, "volume_Å3_per_atom": 25.15, "magnetic_order": "none", "formation_energy_with_spin_orbit_eV_per_atom": -1.932, "band_gap_with_spin_orbit_eV": 0.0, "states_at_fermi_level_with_spin_orbit_per_eV_per_atom": 0.31, "dimensions_of_bonding": 3, "is_polar": false, "nearest_neighbours_Å": {"Sn–Se": 2.55, "Ba–F": 2.62}, "neighbours": {"Ba": "4 F at 2.62 Å and 4 Se at 3.30 Å [1 more Se at 4.11 Å]", "Sn": "6 Se (1 at 2.55, 4 at 2.97 and 1 at 3.01 Å) [SnSe₆ octahedron, uneven bonds]", "Se1": "5 Sn (4 at 2.97 and 1 at 3.01 Å)", "Se2": "1 Sn at 2.55 Å and 4 Ba at 3.30 Å", "F": "4 Ba at 2.62 Å"}, "lowest_mixture_of_other_formulas": [{"formula": "Ba2SnSe3F2", "space_group": "Pnma", "share_of_atoms": 0.8, "formation_energy_eV_per_atom": -2.432, "structure_is_from": "the Materials Project"}, {"formula": "SnSe", "space_group": "Pnma", "share_of_atoms": 0.2, "formation_energy_eV_per_atom": -0.478, "structure_is_from": "the Materials Project"}], "energy_above_that_mixture_meV_per_atom": 106}, "notes_on_the_results": {"notes": ["Through its 4 Se and 4 F, Ba shares faces with 4 Ba, edges with 4 Ba, and corners with 4 Ba and 4 Sn. Through its 6 Se, Sn shares edges with 8 Sn, and corners with 4 Ba and 4 Sn (Sn–Se–Sn 175°).", "No moments survive from a start with parallel spins."], "on_the_method": {"known_error": "On compounds with a large volume per atom in our tests, it missed measured formation enthalpies by 0.06 eV per atom and volumes by 1.7% on average. Its competing phases and elements may have used any of our builds. Put on one zero, their energies agreed within 0.13 meV per atom in nine of ten, but about one magnetic run in fifty ended in another state."}}, "run_times": {"relaxation_and_ground_state": ["The learned potential PET-MAD, first guess at the structure, which DFT may not use (10 atoms): 14 s on 4 vCPUs (AMD EPYC).", "r²SCAN+rVV10 single point, 4 runs (10 atoms): from 12 s (32 k-points, spin-polarised) to 26 s (392 k-points) on 4 vCPUs (Intel Xeon), summing to 69 s.", "r²SCAN+rVV10 relaxation (10 atoms, 243 k-points, 7 steps): 12 s on 16 vCPUs (AMD EPYC).", "r²SCAN+rVV10 single point with band energies (10 atoms, 196 k-points, bands at 111 k-points): 14 s on 16 vCPUs (AMD EPYC).", "r²SCAN+rVV10 single point with density of states (10 atoms, 98 k-points, 784-point k-mesh for the density of states): 12 s on 16 vCPUs (AMD EPYC).", "r²SCAN+rVV10+SOC single point with density of states (10 atoms, 98 k-points, 784-point k-mesh for the density of states): 23 s on 16 vCPUs (AMD EPYC).", "Together these used 22 vCPU-minutes."]}}